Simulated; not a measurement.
{"formula": "Rb2KSbBr6", "space_group": "P2_1/c", "property": "electric field gradients and quadrupole couplings", "method": {"name": "r²SCAN+rVV10", "program": "dft", "known_error": "In our tests on 74 crystals, 83 quadrupole couplings of various elements lay typically 10% from the measured ones, and within 25% four times in five, though small ones can be far off."}, "notes": ["The gradients are for atoms at rest. Vzz is the tensor's principal value of largest size. A coupling is the size of eQVzz/h, for the isotope's tabulated quadrupole moment Q (Stone, IAEA, INDC(NDS)-0833, 2021). A site's number counts its element's sites in the structure's order.", "Spin–orbit coupling is left out, which can move the gradients at and beside Sb. In our tests it moved some heavy elements' by next to nothing, and Bi's in Bi₂Se₃ by over half.", "The remaining notes are on the crystal's structure and ground state.", "The gap of a halide in r²SCAN+rVV10 is typically 25 to 35% too narrow, by our tests.", "With spin–orbit coupling a gap in r²SCAN+rVV10 is usually too narrow, so it needn't be nearer the real one than the gap without."], "values": {"sites": {"Rb": {"Vzz_1e21_V_per_m2": -1.81, "asymmetry": 0.5, "isotope": "87Rb", "quadrupole_coupling_size_MHz": 5.83, "highest_NQR_line_MHz": 3.03}, "K": {"Vzz_1e21_V_per_m2": 0.6, "asymmetry": 0.25, "isotope": "39K", "quadrupole_coupling_size_MHz": 0.868, "highest_NQR_line_MHz": 0.438}, "Sb": {"Vzz_1e21_V_per_m2": 1.38, "asymmetry": 0.31, "isotope": "121Sb", "quadrupole_coupling_size_MHz": 18.1, "highest_NQR_line_MHz": 5.32}, "Br1": {"Vzz_1e21_V_per_m2": 23.0, "asymmetry": 0.05, "Vzz_axis": "towards a neighbouring Sb", "isotope": "79Br", "quadrupole_coupling_size_MHz": 172, "highest_NQR_line_MHz": 86.0}, "Br2": {"Vzz_1e21_V_per_m2": 24.1, "asymmetry": 0.14, "Vzz_axis": "towards a neighbouring Sb", "isotope": "79Br", "quadrupole_coupling_size_MHz": 180, "highest_NQR_line_MHz": 90.2}, "Br3": {"Vzz_1e21_V_per_m2": 23.4, "asymmetry": 0.13, "Vzz_axis": "towards a neighbouring Sb", "isotope": "79Br", "quadrupole_coupling_size_MHz": 174, "highest_NQR_line_MHz": 87.4}}}, "structure": {"cell": {"a": 7.624, "b": 8.465, "c": 13.573, "beta": 123.5}, "sites": [["Rb", "4e", 0.2141, 0.0922, 0.7523], ["K", "2a", 0, 0, 0], ["Sb", "2d", 0.5, 0, 0.5], ["Br", "4e", 0.1416, 0.1701, 0.4486], ["Br", "4e", 0.2826, 0.7103, 0.4435], ["Br", "4e", 0.3795, 0.0313, 0.2652]], "relaxed_in": "r²SCAN+rVV10", "starting_structure": "a calculated one from the Alexandria database"}, "ground_state": {"method": "r²SCAN+rVV10", "program": "dft", "energy_above_hull_meV_per_atom": 16, "magnetic_order": "none"}, "notes_on_the_results": {"notes": ["By Löwdin's projections, Br1's p orbital along the axis of Vzz holds 1.69 electrons, and the two across it 1.94 each on average; Br2's p orbital along the axis of Vzz holds 1.69 electrons, and the two across it 1.94 each on average; Br3's p orbital along the axis of Vzz holds 1.69 electrons, and the two across it 1.94 each on average. These counts move charge from anions to cations, so they compare only between sites with like neighbours, and to about 0.03 electron. In our tests such counts followed large changes of a gradient, but not always those of about 10%."]}, "run_times": {"this_property": ["r²SCAN+rVV10 single point with electric field gradients (20 atoms, 60 k-points): 27 s on 16 vCPUs (Intel Xeon).", "r²SCAN+rVV10 single point (20 atoms, 60 k-points): 31 s on 16 vCPUs (Intel Xeon).", "Together these used 15 vCPU-minutes."]}}